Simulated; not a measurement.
{"material": "amorphous Si₀.₉B₀.₁O₀.₄₃N₁.₀₁ on 4H-SiC", "family": "amorphous insulators on GaN and silicon carbide", "design": {"channel": "4H-SiC", "host": "Si", "guest": "B", "share": 0.1, "nitrogen": 0.7}, "what": "one periodic stack of amorphous Si₀.₉B₀.₁O₀.₄₃N₁.₀₁ and 4H-SiC(0001), with two interfaces", "formula": "B5C120H24N57O24Si165", "method": "Quenched from the melt with the learned potential PET-MAD, and partly relaxed in r²SCAN with the channel's inner planes held. The barriers use this stack's line-up, HSE06 edges for the channel, and dielectric-dependent PBE0 edges for the vibrating glass. The channel is two mirrored halves, whose backs are capped with hydrogen and face each other across a gap.", "check_against_measurements": {"summary": "Barriers for holes were compared with 18 photoemission values from three groups, mostly of simple oxides on GaN. A change of insulator within one group's values was 0.63 eV off, against 1.03 eV for predicting no change, but among the metal oxides alone it was hardly better than predicting no change. Barriers for electrons failed the same check (1.6 eV off, no better than no change), and oxynitrides, the interface's own dipole and the other properties are unchecked.", "properties": {"barrier for holes": {"bar": "missed, with an error in a change of 0.63 eV, where 0.5 was allowed and predicting no change gives 1.03", "least_change_taken_as_resolved": "0.65 eV"}}, "failed": {"barrier for electrons": "an error in a change of 1.63 eV, against a bar of 0.50 and 1.60 for predicting no change"}}, "known_limit": "Against 12 measured cases on GaN and SiC, ten of this method's conduction edges were within about 0.8 eV, as often high as low. MgO's was about 3 eV too low, and that of an oxide of Al and Ti 1.5 eV too high. So a change in the barrier for electrons between insulators was no better than predicting none.", "caveats": ["By our own rule, a cell is partly crystallised if its cations' strongest Bragg peak is over half a perfect crystal's. Glassy ones have 0.15 to 0.4 of it, and some lie between.", "The hybrid's gaps of these glasses can miss those of real films by about 2 eV either way. Silica's is 9.9 eV against a measured 8.9 (Afanas'ev and Stesmans, 2000), and MgO's barriers on GaN are 2.3 eV for holes and 0.1 for electrons, against a measured 1.2 and 2.8 (Supardan and colleagues, 2019)."], "quench_ps": 13.8, "partly_crystallised": false, "strongest_bragg_peak_of_the_cations": 0.293, "barriers_ev": {"electrons": 2.384, "holes": 0.312}, "r2scan_gap_at_one_k_point_ev": 1.348, "largest_force_left_ev_angstrom": 0.08, "structure_from_learned_potential": {"lattice_angstrom": [[9.228, 5.328, 0.0], [-9.228, 5.328, 0.0], [0.0, 0.0, 44.527]], "sites_fractional": [["Si", 0.9922, 0.5019, 0.6145], ["Si", 0.1702, 0.8365, 0.6144], ["Si", 0.9936, 0.9953, 0.6132], ["Si", 0.1613, 0.3338, 0.6127], ["Si", 0.3205, 0.6647, 0.6162], ["Si", 0.3303, 0.178, 0.6147], ["Si", 0.5023, 0.5095, 0.6161], ["Si", 0.6612, 0.8348, 0.6139], ["Si", 0.5005, 0.0115, 0.6192], ["Si", 0.6661, 0.3355, 0.6166], ["Si", 0.8424, 0.6681, 0.6146], ["Si", 0.8322, 0.1665, 0.6153], ["C", 0.1603, 0.6671, 0.6], ["C", 0.3349, 0.0092, 0.6028], ["C", 0.1607, 0.1669, 0.6007], ["C", 0.3307, 0.5027, 0.6016], ["C", 0.4912, 0.8365, 0.6035], ["C", 0.5015, 0.3407, 0.6016], ["C", 0.6709, 0.6706, 0.602], ["C", 0.8296, 0.001, 0.6004], ["C", 0.6671, 0.1688, 0.6021], ["C", 0.8281, 0.4983, 0.6006], ["C", 0.0036, 0.8363, 0.6002], ["C", 0.9961, 0.3353, 0.6011], ["Si", 0.1656, 0.6666, 0.5583], ["Si", 0.3346, 0.002, 0.5595], ["Si", 0.166, 0.1666, 0.5583], ["Si", 0.3331, 0.5008, 0.5588], ["Si", 0.4976, 0.8345, 0.5598], ["Si", 0.501, 0.335, 0.5591], ["Si", 0.6673, 0.6667, 0.5591], ["Si", 0.8324, 0.0003, 0.5583], ["Si", 0.6664, 0.1665, 0.5593], ["Si", 0.832, 0.4993, 0.5585], ["Si", 0.0008, 0.8337, 0.5582], ["Si", 0.9991, 0.3337, 0.5585], ["C", 0.1667, 0.5, 0.5449], ["C", 0.3333, 0.8333, 0.5449], ["C", 0.1667, 1.0, 0.5449], ["C", 0.3333, 0.3333, 0.5449], ["C", 0.5, 0.6667, 0.5449], ["C", 0.5, 0.1667, 0.5449], ["C", 0.6667, 0.5, 0.5449], ["C", 0.8333, 0.8333, 0.5449], ["C", 0.6667, 1.0, 0.5449], ["C", 0.8333, 0.3333, 0.5449], ["C", 0.0, 0.6667, 0.5449], ["C", 0.0, 0.1667, 0.5449], ["Si", 0.1667, 0.5, 0.5024], ["Si", 0.3333, 0.8333, 0.5024], ["Si", 0.1667, 1.0, 0.5024], ["Si", 0.3333, 0.3333, 0.5024], ["Si", 0.5, 0.6667, 0.5024], ["Si", 0.5, 0.1667, 0.5024], ["Si", 0.6667, 0.5, 0.5024], ["Si", 0.8333, 0.8333, 0.5024], ["Si", 0.6667, 1.0, 0.5024], ["Si", 0.8333, 0.3333, 0.5024], ["Si", 0.0, 0.6667, 0.5024], ["Si", 0.0, 0.1667, 0.5024], ["C", 0.1667, 0.6667, 0.4882], ["C", 0.3333, 0.0, 0.4882], ["C", 0.1667, 0.1667, 0.4882], ["C", 0.3333, 0.5, 0.4882], ["C", 0.5, 0.8333, 0.4882], ["C", 0.5, 0.3333, 0.4882], ["C", 0.6667, 0.6667, 0.4882], ["C", 0.8333, 0.0, 0.4882], ["C", 0.6667, 0.1667, 0.4882], ["C", 0.8333, 0.5, 0.4882], ["C", 0.0, 0.8333, 0.4882], ["C", 0.0, 0.3333, 0.4882], ["Si", 0.1667, 0.6667, 0.4458], ["Si", 0.3333, 0.0, 0.4458], ["Si", 0.1667, 0.1667, 0.4458], ["Si", 0.3333, 0.5, 0.4458], ["Si", 0.5, 0.8333, 0.4458], ["Si", 0.5, 0.3333, 0.4458], ["Si", 0.6667, 0.6667, 0.4458], ["Si", 0.8333, 0.0, 0.4458], ["Si", 0.6667, 0.1667, 0.4458], ["Si", 0.8333, 0.5, 0.4458], ["Si", 0.0, 0.8333, 0.4458], ["Si", 0.0, 0.3333, 0.4458], ["C", 1.0, 0.5, 0.4318], ["C", 0.1667, 0.8333, 0.4318], ["C", 0.0, 0.0, 0.4318], ["C", 0.1667, 0.3333, 0.4318], ["C", 0.3333, 0.6667, 0.4318], ["C", 0.3333, 0.1667, 0.4318], ["C", 0.5, 0.5, 0.4318], ["C", 0.6667, 0.8333, 0.4318], ["C", 0.5, 1.0, 0.4318], ["C", 0.6667, 0.3333, 0.4318], ["C", 0.8333, 0.6667, 0.4318], ["C", 0.8333, 0.1667, 0.4318], ["Si", 1.0, 0.5, 0.3893], ["Si", 0.1667, 0.8333, 0.3893], ["Si", 0.0, 0.0, 0.3893], ["Si", 0.1667, 0.3333, 0.3893], ["Si", 0.3333, 0.6667, 0.3893], ["Si", 0.3333, 0.1667, 0.3893], ["Si", 0.5, 0.5, 0.3893], ["Si", 0.6667, 0.8333, 0.3893], ["Si", 0.5, 1.0, 0.3893], ["Si", 0.6667, 0.3333, 0.3893], ["Si", 0.8333, 0.6667, 0.3893], ["Si", 0.8333, 0.1667, 0.3893], ["C", 0.1667, 0.6667, 0.3751], ["C", 0.3333, 0.0, 0.3751], ["C", 0.1667, 0.1667, 0.3751], ["C", 0.3333, 0.5, 0.3751], ["C", 0.5, 0.8333, 0.3751], ["C", 0.5, 0.3333, 0.3751], ["C", 0.6667, 0.6667, 0.3751], ["C", 0.8333, 0.0, 0.3751], ["C", 0.6667, 0.1667, 0.3751], ["C", 0.8333, 0.5, 0.3751], ["C", 0.0, 0.8333, 0.3751], ["C", 0.0, 0.3333, 0.3751], ["H", 0.1667, 0.6667, 0.3511], ["H", 0.3333, 0.0, 0.3511], ["H", 0.1667, 0.1667, 0.3511], ["H", 0.3333, 0.5, 0.3511], ["H", 0.5, 0.8333, 0.3511], ["H", 0.5, 0.3333, 0.3511], ["H", 0.6667, 0.6667, 0.3511], ["H", 0.8333, 0.0, 0.3511], ["H", 0.6667, 0.1667, 0.3511], ["H", 0.8333, 0.5, 0.3511], ["H", 0.0, 0.8333, 0.3511], ["H", 0.0, 0.3333, 0.3511], ["Si", 0.0008, 0.5012, 0.9995], ["Si", 0.1703, 0.8389, 0.9992], ["Si", 0.0077, 0.0032, 0.0007], ["Si", 0.1652, 0.3324, 0.9996], ["Si", 0.3342, 0.6759, 0.9977], ["Si", 0.3382, 0.1723, 0.9993], ["Si", 0.5077, 0.504, 0.9987], ["Si", 0.6724, 0.838, 0.9971], ["Si", 0.5044, 0.0023, 0.0025], ["Si", 0.667, 0.332, 0.9989], ["Si", 0.8383, 0.6701, 0.0011], ["Si", 0.8361, 0.1692, 0.0034], ["C", 0.1672, 0.6703, 0.0132], ["C", 0.3364, 0.0042, 0.014], ["C", 0.1718, 0.171, 0.0144], ["C", 0.336, 0.5043, 0.0104], ["C", 0.504, 0.834, 0.0135], ["C", 0.5031, 0.3365, 0.0135], ["C", 0.6698, 0.6715, 0.0136], ["C", 0.8375, 0.0005, 0.0135], ["C", 0.669, 0.17, 0.0159], ["C", 0.8335, 0.5, 0.0133], ["C", 0.0041, 0.8356, 0.0146], ["C", 0.0039, 0.3372, 0.0154], ["Si", 0.1667, 0.6674, 0.0561], ["Si", 0.3335, 0.0008, 0.0566], ["Si", 0.1677, 0.1677, 0.0566], ["Si", 0.3338, 0.5011, 0.0553], ["Si", 0.5009, 0.8327, 0.0563], ["Si", 0.5005, 0.3337, 0.0563], ["Si", 0.6667, 0.6677, 0.0562], ["Si", 0.8336, 0.999, 0.0565], ["Si", 0.6669, 0.1679, 0.0575], ["Si", 0.833, 0.4995, 0.0563], ["Si", 0.0009, 0.8336, 0.0568], ["Si", 0.001, 0.3344, 0.0571], ["C", 0.1667, 0.5, 0.0706], ["C", 0.3333, 0.8333, 0.0706], ["C", 0.1667, 1.0, 0.0706], ["C", 0.3333, 0.3333, 0.0706], ["C", 0.5, 0.6667, 0.0706], ["C", 0.5, 0.1667, 0.0706], ["C", 0.6667, 0.5, 0.0706], ["C", 0.8333, 0.8333, 0.0706], ["C", 0.6667, 1.0, 0.0706], ["C", 0.8333, 0.3333, 0.0706], ["C", 0.0, 0.6667, 0.0706], ["C", 0.0, 0.1667, 0.0706], ["Si", 0.1667, 0.5, 0.1131], ["Si", 0.3333, 0.8333, 0.1131], ["Si", 0.1667, 1.0, 0.1131], ["Si", 0.3333, 0.3333, 0.1131], ["Si", 0.5, 0.6667, 0.1131], ["Si", 0.5, 0.1667, 0.1131], ["Si", 0.6667, 0.5, 0.1131], ["Si", 0.8333, 0.8333, 0.1131], ["Si", 0.6667, 1.0, 0.1131], ["Si", 0.8333, 0.3333, 0.1131], ["Si", 0.0, 0.6667, 0.1131], ["Si", 0.0, 0.1667, 0.1131], ["C", 0.1667, 0.6667, 0.1273], ["C", 0.3333, 0.0, 0.1273], ["C", 0.1667, 0.1667, 0.1273], ["C", 0.3333, 0.5, 0.1273], ["C", 0.5, 0.8333, 0.1273], ["C", 0.5, 0.3333, 0.1273], ["C", 0.6667, 0.6667, 0.1273], ["C", 0.8333, 0.0, 0.1273], ["C", 0.6667, 0.1667, 0.1273], ["C", 0.8333, 0.5, 0.1273], ["C", 0.0, 0.8333, 0.1273], ["C", 0.0, 0.3333, 0.1273], ["Si", 0.1667, 0.6667, 0.1697], ["Si", 0.3333, 0.0, 0.1697], ["Si", 0.1667, 0.1667, 0.1697], ["Si", 0.3333, 0.5, 0.1697], ["Si", 0.5, 0.8333, 0.1697], ["Si", 0.5, 0.3333, 0.1697], ["Si", 0.6667, 0.6667, 0.1697], ["Si", 0.8333, 0.0, 0.1697], ["Si", 0.6667, 0.1667, 0.1697], ["Si", 0.8333, 0.5, 0.1697], ["Si", 0.0, 0.8333, 0.1697], ["Si", 0.0, 0.3333, 0.1697], ["C", 1.0, 0.5, 0.1837], ["C", 0.1667, 0.8333, 0.1837], ["C", 0.0, 0.0, 0.1837], ["C", 0.1667, 0.3333, 0.1837], ["C", 0.3333, 0.6667, 0.1837], ["C", 0.3333, 0.1667, 0.1837], ["C", 0.5, 0.5, 0.1837], ["C", 0.6667, 0.8333, 0.1837], ["C", 0.5, 1.0, 0.1837], ["C", 0.6667, 0.3333, 0.1837], ["C", 0.8333, 0.6667, 0.1837], ["C", 0.8333, 0.1667, 0.1837], ["Si", 1.0, 0.5, 0.2262], ["Si", 0.1667, 0.8333, 0.2262], ["Si", 0.0, 0.0, 0.2262], ["Si", 0.1667, 0.3333, 0.2262], ["Si", 0.3333, 0.6667, 0.2262], ["Si", 0.3333, 0.1667, 0.2262], ["Si", 0.5, 0.5, 0.2262], ["Si", 0.6667, 0.8333, 0.2262], ["Si", 0.5, 1.0, 0.2262], ["Si", 0.6667, 0.3333, 0.2262], ["Si", 0.8333, 0.6667, 0.2262], ["Si", 0.8333, 0.1667, 0.2262], ["C", 0.1667, 0.6667, 0.2404], ["C", 0.3333, 0.0, 0.2404], ["C", 0.1667, 0.1667, 0.2404], ["C", 0.3333, 0.5, 0.2404], ["C", 0.5, 0.8333, 0.2404], ["C", 0.5, 0.3333, 0.2404], ["C", 0.6667, 0.6667, 0.2404], ["C", 0.8333, 0.0, 0.2404], ["C", 0.6667, 0.1667, 0.2404], ["C", 0.8333, 0.5, 0.2404], ["C", 0.0, 0.8333, 0.2404], ["C", 0.0, 0.3333, 0.2404], ["H", 0.1667, 0.6667, 0.2644], ["H", 0.3333, 0.0, 0.2644], ["H", 0.1667, 0.1667, 0.2644], ["H", 0.3333, 0.5, 0.2644], ["H", 0.5, 0.8333, 0.2644], ["H", 0.5, 0.3333, 0.2644], ["H", 0.6667, 0.6667, 0.2644], ["H", 0.8333, 0.0, 0.2644], ["H", 0.6667, 0.1667, 0.2644], ["H", 0.8333, 0.5, 0.2644], ["H", 0.0, 0.8333, 0.2644], ["H", 0.0, 0.3333, 0.2644], ["O", 0.1987, 0.8374, 0.6511], ["N", 0.7129, 0.2887, 0.8766], ["B", 0.0408, 0.5541, 0.8248], ["Si", 0.3595, 0.7191, 0.718], ["N", 0.3799, 0.2929, 0.7569], ["O", 0.6155, 0.9313, 0.7573], ["Si", 0.4824, 0.2011, 0.6684], ["N", 0.5081, 0.1022, 0.7588], ["N", 0.3263, 0.3929, 0.7059], ["N", 0.6418, 0.2981, 0.9588], ["N", 0.83, 0.1763, 0.9652], ["O", 0.4663, 0.2412, 0.7029], ["B", 0.9722, 0.7633, 0.8119], ["Si", 0.9874, 0.1405, 0.6676], ["O", 0.3732, 0.9101, 0.9172], ["N", 0.3371, 0.7108, 0.8589], ["N", 0.1504, 0.3283, 0.6536], ["N", 0.7888, 0.1177, 0.8595], ["Si", 0.1629, 0.8409, 0.7244], ["N", 0.1855, 0.6173, 0.8062], ["Si", 0.182, 0.0182, 0.947], ["Si", 0.9126, 0.8224, 0.6727], ["N", 0.6785, 0.0872, 0.9166], ["O", 0.7604, 0.8239, 0.8541], ["Si", 0.6934, 0.6663, 0.8701], ["N", 0.751, 0.7307, 0.911], ["Si", 0.8137, 0.22, 0.8925], ["N", 0.4859, 0.5234, 0.6551], ["N", 0.2866, 0.5925, 0.7453], ["N", 0.1279, 0.9948, 0.9104], ["Si", 0.165, 0.6218, 0.7681], ["N", 0.8263, 0.1936, 0.765], ["Si", 0.0827, 0.1098, 0.8901], ["Si", 0.3844, 0.422, 0.8913], ["Si", 0.7492, 0.3931, 0.7225], ["O", 0.0318, 0.1208, 0.701], ["O", 0.6482, 0.826, 0.6499], ["N", 0.9761, 0.9847, 0.6519], ["N", 0.7663, 0.411, 0.7612], ["Si", 0.5869, 0.8793, 0.7937], ["O", 0.0161, 0.1782, 0.8003], ["N", 0.2193, 0.0241, 0.7322], ["Si", 0.4067, 0.3169, 0.7959], ["O", 0.3276, 0.7067, 0.9615], ["N", 0.5671, 0.8312, 0.8983], ["N", 0.8401, 0.1619, 0.656], ["O", 0.5757, 0.4618, 0.7944], ["Si", 0.8306, 0.9949, 0.8438], ["Si", 0.2033, 0.422, 0.7282], ["N", 0.7483, 0.7407, 0.6907], ["N", 0.9962, 0.477, 0.9615], ["N", 0.9559, 0.8658, 0.7991], ["O", 0.8353, 0.6731, 0.9641], ["N", 0.9779, 0.493, 0.6539], ["N", 0.737, 0.5419, 0.8601], ["N", 0.8623, 0.5446, 0.7013], ["N", 0.937, 0.9872, 0.7525], ["N", 0.8988, 0.997, 0.9043], ["Si", 0.3325, 0.368, 0.6682], ["O", 0.5287, 0.0101, 0.9662], ["N", 0.5118, 0.5707, 0.8691], ["N", 0.041, 0.5366, 0.8596], ["N", 0.3409, 0.2159, 0.6533], ["Si", 0.6498, 0.1541, 0.851], ["N", 0.6634, 0.3211, 0.656], ["O", 0.5012, 0.023, 0.8661], ["O", 0.7445, 0.9643, 0.8109], ["Si", 0.964, 0.1521, 0.7658], ["Si", 0.3519, 0.7293, 0.8206], ["Si", 0.978, 0.5139, 0.9247], ["Si", 0.4761, 0.0724, 0.7982], ["N", 0.0046, 0.8395, 0.7064], ["N", 0.1577, 0.7638, 0.7561], ["Si", 0.6676, 0.1502, 0.9515], ["Si", 0.4439, 0.6743, 0.8813], ["Si", 0.4514, 0.3631, 0.7237], ["N", 0.3379, 0.1793, 0.959], ["N", 0.8049, 0.7041, 0.7562], ["N", 0.1834, 0.8619, 0.9601], ["N", 0.4908, 0.7278, 0.7003], ["O", 0.2352, 0.2618, 0.8892], ["N", 0.2995, 0.3302, 0.8212], ["N", 0.516, 0.0542, 0.6591], ["N", 0.6325, 0.4839, 0.7282], ["N", 0.3508, 0.1253, 0.7976], ["O", 0.9275, 0.4094, 0.8124], ["Si", 0.3526, 0.1199, 0.7579], ["N", 0.541, 0.5004, 0.9597], ["Si", 0.9444, 0.8566, 0.9044], ["Si", 0.1888, 0.59, 0.8817], ["N", 0.8947, 0.6771, 0.6516], ["Si", 0.5179, 0.9611, 0.8982], ["B", 0.9044, 0.5632, 0.6697], ["O", 0.0388, 0.0072, 0.9646], ["Si", 0.6946, 0.5225, 0.7676], ["N", 0.4499, 0.9087, 0.8071], ["B", 0.2486, 0.764, 0.6683], ["Si", 0.5844, 0.6992, 0.6757], ["Si", 0.1343, 0.2008, 0.8247], ["Si", 0.9865, 0.3152, 0.9506], ["N", 0.7115, 0.2161, 0.7108], ["O", 0.6194, 0.189, 0.8175], ["N", 0.26, 0.7873, 0.7002], ["N", 0.6839, 0.8203, 0.9575], ["Si", 0.8842, 0.368, 0.7782], ["N", 0.3012, 0.5268, 0.8991], ["O", 0.4879, 0.7092, 0.8045], ["Si", 0.6928, 0.6639, 0.948], ["N", 0.8506, 0.5315, 0.9076], ["Si", 0.6885, 0.4233, 0.8902], ["Si", 0.1235, 0.4822, 0.6671], ["Si", 0.9269, 0.6128, 0.8653], ["B", 0.8973, 0.8505, 0.7706], ["Si", 0.502, 0.3285, 0.9449], ["N", 0.9766, 0.6566, 0.8258], ["O", 0.9786, 0.7823, 0.8764], ["Si", 0.7009, 0.1841, 0.672], ["O", 0.1298, 0.3124, 0.9627], ["N", 0.9604, 0.3366, 0.9133], ["Si", 0.797, 0.6619, 0.718], ["N", 0.027, 0.0889, 0.8522], ["N", 0.2703, 0.6459, 0.6545], ["N", 0.1431, 0.6541, 0.9134], ["O", 0.1027, 0.4373, 0.7017], ["O", 0.027, 0.4666, 0.7583], ["Si", 0.2581, 0.7789, 0.9388], ["Si", 0.7223, 0.8928, 0.92], ["Si", 0.6607, 0.1021, 0.7468], ["N", 0.5138, 0.3702, 0.9067], ["O", 0.1081, 0.2781, 0.7479], ["Si", 0.0526, 0.0082, 0.7241]]}, "structure_after_r2scan": {"lattice_angstrom": [[9.228, 5.328, 0.0], [-9.228, 5.328, 0.0], [0.0, 0.0, 44.527]], "sites_fractional": [["Si", 0.9923, 0.4991, 0.6148], ["Si", 0.1702, 0.833, 0.6145], ["Si", 0.9927, 0.9904, 0.6135], ["Si", 0.1612, 0.33, 0.6129], ["Si", 0.32, 0.6603, 0.6163], ["Si", 0.3298, 0.1739, 0.6148], ["Si", 0.5018, 0.5061, 0.6164], ["Si", 0.6608, 0.8307, 0.6145], ["Si", 0.4997, 0.0068, 0.6193], ["Si", 0.6655, 0.3314, 0.6168], ["Si", 0.842, 0.6644, 0.615], ["Si", 0.832, 0.1627, 0.6155], ["C", 0.1605, 0.6643, 0.6], ["C", 0.3345, 0.0059, 0.6026], ["C", 0.1599, 0.1632, 0.6008], ["C", 0.3304, 0.4989, 0.6015], ["C", 0.4915, 0.8328, 0.6035], ["C", 0.5012, 0.3374, 0.6017], ["C", 0.6705, 0.6676, 0.602], ["C", 0.829, 0.9973, 0.6006], ["C", 0.6668, 0.1653, 0.6021], ["C", 0.8278, 0.4949, 0.6007], ["C", 0.0032, 0.8326, 0.6003], ["C", 0.9964, 0.3325, 0.6012], ["Si", 0.1654, 0.6662, 0.5584], ["Si", 0.3344, 0.0014, 0.5595], ["Si", 0.1656, 0.1658, 0.5584], ["Si", 0.3329, 0.5002, 0.5589], ["Si", 0.4976, 0.8338, 0.5599], ["Si", 0.5012, 0.3347, 0.5592], ["Si", 0.6674, 0.6661, 0.5592], ["Si", 0.8322, 0.9996, 0.5585], ["Si", 0.6666, 0.1659, 0.5594], ["Si", 0.8319, 0.4987, 0.5586], ["Si", 0.0008, 0.8332, 0.5584], ["Si", 0.999, 0.3333, 0.5586], ["C", 0.1667, 0.5, 0.5449], ["C", 0.3333, 0.8333, 0.5449], ["C", 0.1667, 1.0, 0.5449], ["C", 0.3333, 0.3333, 0.5449], ["C", 0.5, 0.6667, 0.5449], ["C", 0.5, 0.1667, 0.5449], ["C", 0.6667, 0.5, 0.5449], ["C", 0.8333, 0.8333, 0.5449], ["C", 0.6667, 1.0, 0.5449], ["C", 0.8333, 0.3333, 0.5449], ["C", 0.0, 0.6667, 0.5449], ["C", 0.0, 0.1667, 0.5449], ["Si", 0.1667, 0.5, 0.5024], ["Si", 0.3333, 0.8333, 0.5024], ["Si", 0.1667, 1.0, 0.5024], ["Si", 0.3333, 0.3333, 0.5024], ["Si", 0.5, 0.6667, 0.5024], ["Si", 0.5, 0.1667, 0.5024], ["Si", 0.6667, 0.5, 0.5024], ["Si", 0.8333, 0.8333, 0.5024], ["Si", 0.6667, 1.0, 0.5024], ["Si", 0.8333, 0.3333, 0.5024], ["Si", 0.0, 0.6667, 0.5024], ["Si", 0.0, 0.1667, 0.5024], ["C", 0.1667, 0.6667, 0.4882], ["C", 0.3333, 0.0, 0.4882], ["C", 0.1667, 0.1667, 0.4882], ["C", 0.3333, 0.5, 0.4882], ["C", 0.5, 0.8333, 0.4882], ["C", 0.5, 0.3333, 0.4882], ["C", 0.6667, 0.6667, 0.4882], ["C", 0.8333, 0.0, 0.4882], ["C", 0.6667, 0.1667, 0.4882], ["C", 0.8333, 0.5, 0.4882], ["C", 0.0, 0.8333, 0.4882], ["C", 0.0, 0.3333, 0.4882], ["Si", 0.1667, 0.6667, 0.4458], ["Si", 0.3333, 0.0, 0.4458], ["Si", 0.1667, 0.1667, 0.4458], ["Si", 0.3333, 0.5, 0.4458], ["Si", 0.5, 0.8333, 0.4458], ["Si", 0.5, 0.3333, 0.4458], ["Si", 0.6667, 0.6667, 0.4458], ["Si", 0.8333, 0.0, 0.4458], ["Si", 0.6667, 0.1667, 0.4458], ["Si", 0.8333, 0.5, 0.4458], ["Si", 0.0, 0.8333, 0.4458], ["Si", 0.0, 0.3333, 0.4458], ["C", 1.0, 0.5, 0.4318], ["C", 0.1667, 0.8333, 0.4318], ["C", 0.0, 0.0, 0.4318], ["C", 0.1667, 0.3333, 0.4318], ["C", 0.3333, 0.6667, 0.4318], ["C", 0.3333, 0.1667, 0.4318], ["C", 0.5, 0.5, 0.4318], ["C", 0.6667, 0.8333, 0.4318], ["C", 0.5, 1.0, 0.4318], ["C", 0.6667, 0.3333, 0.4318], ["C", 0.8333, 0.6667, 0.4318], ["C", 0.8333, 0.1667, 0.4318], ["Si", 1.0, 0.5, 0.3893], ["Si", 0.1667, 0.8333, 0.3893], ["Si", 0.0, 0.0, 0.3893], ["Si", 0.1667, 0.3333, 0.3893], ["Si", 0.3333, 0.6667, 0.3893], ["Si", 0.3333, 0.1667, 0.3893], ["Si", 0.5, 0.5, 0.3893], ["Si", 0.6667, 0.8333, 0.3893], ["Si", 0.5, 1.0, 0.3893], ["Si", 0.6667, 0.3333, 0.3893], ["Si", 0.8333, 0.6667, 0.3893], ["Si", 0.8333, 0.1667, 0.3893], ["C", 0.1667, 0.6667, 0.3751], ["C", 0.3333, 0.0, 0.3751], ["C", 0.1667, 0.1667, 0.3751], ["C", 0.3333, 0.5, 0.3751], ["C", 0.5, 0.8333, 0.3751], ["C", 0.5, 0.3333, 0.3751], ["C", 0.6667, 0.6667, 0.3751], ["C", 0.8333, 0.0, 0.3751], ["C", 0.6667, 0.1667, 0.3751], ["C", 0.8333, 0.5, 0.3751], ["C", 0.0, 0.8333, 0.3751], ["C", 0.0, 0.3333, 0.3751], ["H", 0.1667, 0.6667, 0.3511], ["H", 0.3333, 0.0, 0.3511], ["H", 0.1667, 0.1667, 0.3511], ["H", 0.3333, 0.5, 0.3511], ["H", 0.5, 0.8333, 0.3511], ["H", 0.5, 0.3333, 0.3511], ["H", 0.6667, 0.6667, 0.3511], ["H", 0.8333, 0.0, 0.3511], ["H", 0.6667, 0.1667, 0.3511], ["H", 0.8333, 0.5, 0.3511], ["H", 0.0, 0.8333, 0.3511], ["H", 0.0, 0.3333, 0.3511], ["Si", 0.0001, 0.4978, 0.9998], ["Si", 0.1695, 0.8354, 0.9996], ["Si", 0.007, 0.0004, 0.001], ["Si", 0.1636, 0.3293, 0.9999], ["Si", 0.3323, 0.672, 0.9979], ["Si", 0.336, 0.1691, 0.9995], ["Si", 0.507, 0.5005, 0.9987], ["Si", 0.671, 0.8335, 0.997], ["Si", 0.5032, 0.9983, 0.0027], ["Si", 0.6645, 0.3275, 0.9992], ["Si", 0.838, 0.6681, 0.0016], ["Si", 0.835, 0.1661, 0.0036], ["C", 0.1663, 0.6672, 0.0136], ["C", 0.3358, 0.0017, 0.0141], ["C", 0.1705, 0.1685, 0.0147], ["C", 0.3352, 0.5015, 0.0104], ["C", 0.5025, 0.8302, 0.0136], ["C", 0.5013, 0.3334, 0.0139], ["C", 0.6688, 0.6682, 0.0138], ["C", 0.8364, 0.9976, 0.0135], ["C", 0.6678, 0.1664, 0.0162], ["C", 0.8324, 0.4973, 0.0133], ["C", 0.0036, 0.8333, 0.015], ["C", 0.0027, 0.3343, 0.0158], ["Si", 0.1665, 0.6669, 0.0561], ["Si", 0.3335, 0.0005, 0.0565], ["Si", 0.1675, 0.1672, 0.0567], ["Si", 0.3337, 0.5005, 0.0552], ["Si", 0.5007, 0.8319, 0.0561], ["Si", 0.5001, 0.3331, 0.0563], ["Si", 0.6664, 0.6672, 0.0562], ["Si", 0.8334, 0.9984, 0.0563], ["Si", 0.6667, 0.1673, 0.0575], ["Si", 0.8328, 0.4988, 0.0562], ["Si", 0.0009, 0.8332, 0.0568], ["Si", 0.0008, 0.3338, 0.0571], ["C", 0.1667, 0.5, 0.0706], ["C", 0.3333, 0.8333, 0.0706], ["C", 0.1667, 1.0, 0.0706], ["C", 0.3333, 0.3333, 0.0706], ["C", 0.5, 0.6667, 0.0706], ["C", 0.5, 0.1667, 0.0706], ["C", 0.6667, 0.5, 0.0706], ["C", 0.8333, 0.8333, 0.0706], ["C", 0.6667, 1.0, 0.0706], ["C", 0.8333, 0.3333, 0.0706], ["C", 0.0, 0.6667, 0.0706], ["C", 0.0, 0.1667, 0.0706], ["Si", 0.1667, 0.5, 0.1131], ["Si", 0.3333, 0.8333, 0.1131], ["Si", 0.1667, 1.0, 0.1131], ["Si", 0.3333, 0.3333, 0.1131], ["Si", 0.5, 0.6667, 0.1131], ["Si", 0.5, 0.1667, 0.1131], ["Si", 0.6667, 0.5, 0.1131], ["Si", 0.8333, 0.8333, 0.1131], ["Si", 0.6667, 1.0, 0.1131], ["Si", 0.8333, 0.3333, 0.1131], ["Si", 0.0, 0.6667, 0.1131], ["Si", 0.0, 0.1667, 0.1131], ["C", 0.1667, 0.6667, 0.1273], ["C", 0.3333, 0.0, 0.1273], ["C", 0.1667, 0.1667, 0.1273], ["C", 0.3333, 0.5, 0.1273], ["C", 0.5, 0.8333, 0.1273], ["C", 0.5, 0.3333, 0.1273], ["C", 0.6667, 0.6667, 0.1273], ["C", 0.8333, 0.0, 0.1273], ["C", 0.6667, 0.1667, 0.1273], ["C", 0.8333, 0.5, 0.1273], ["C", 0.0, 0.8333, 0.1273], ["C", 0.0, 0.3333, 0.1273], ["Si", 0.1667, 0.6667, 0.1697], ["Si", 0.3333, 0.0, 0.1697], ["Si", 0.1667, 0.1667, 0.1697], ["Si", 0.3333, 0.5, 0.1697], ["Si", 0.5, 0.8333, 0.1697], ["Si", 0.5, 0.3333, 0.1697], ["Si", 0.6667, 0.6667, 0.1697], ["Si", 0.8333, 0.0, 0.1697], ["Si", 0.6667, 0.1667, 0.1697], ["Si", 0.8333, 0.5, 0.1697], ["Si", 0.0, 0.8333, 0.1697], ["Si", 0.0, 0.3333, 0.1697], ["C", 1.0, 0.5, 0.1837], ["C", 0.1667, 0.8333, 0.1837], ["C", 0.0, 0.0, 0.1837], ["C", 0.1667, 0.3333, 0.1837], ["C", 0.3333, 0.6667, 0.1837], ["C", 0.3333, 0.1667, 0.1837], ["C", 0.5, 0.5, 0.1837], ["C", 0.6667, 0.8333, 0.1837], ["C", 0.5, 1.0, 0.1837], ["C", 0.6667, 0.3333, 0.1837], ["C", 0.8333, 0.6667, 0.1837], ["C", 0.8333, 0.1667, 0.1837], ["Si", 1.0, 0.5, 0.2262], ["Si", 0.1667, 0.8333, 0.2262], ["Si", 0.0, 0.0, 0.2262], ["Si", 0.1667, 0.3333, 0.2262], ["Si", 0.3333, 0.6667, 0.2262], ["Si", 0.3333, 0.1667, 0.2262], ["Si", 0.5, 0.5, 0.2262], ["Si", 0.6667, 0.8333, 0.2262], ["Si", 0.5, 1.0, 0.2262], ["Si", 0.6667, 0.3333, 0.2262], ["Si", 0.8333, 0.6667, 0.2262], ["Si", 0.8333, 0.1667, 0.2262], ["C", 0.1667, 0.6667, 0.2404], ["C", 0.3333, 0.0, 0.2404], ["C", 0.1667, 0.1667, 0.2404], ["C", 0.3333, 0.5, 0.2404], ["C", 0.5, 0.8333, 0.2404], ["C", 0.5, 0.3333, 0.2404], ["C", 0.6667, 0.6667, 0.2404], ["C", 0.8333, 0.0, 0.2404], ["C", 0.6667, 0.1667, 0.2404], ["C", 0.8333, 0.5, 0.2404], ["C", 0.0, 0.8333, 0.2404], ["C", 0.0, 0.3333, 0.2404], ["H", 0.1667, 0.6667, 0.2644], ["H", 0.3333, 0.0, 0.2644], ["H", 0.1667, 0.1667, 0.2644], ["H", 0.3333, 0.5, 0.2644], ["H", 0.5, 0.8333, 0.2644], ["H", 0.5, 0.3333, 0.2644], ["H", 0.6667, 0.6667, 0.2644], ["H", 0.8333, 0.0, 0.2644], ["H", 0.6667, 0.1667, 0.2644], ["H", 0.8333, 0.5, 0.2644], ["H", 0.0, 0.8333, 0.2644], ["H", 0.0, 0.3333, 0.2644], ["O", 0.2009, 0.8326, 0.6509], ["N", 0.7142, 0.2825, 0.8767], ["B", 0.0421, 0.541, 0.8237], ["Si", 0.3562, 0.7099, 0.7187], ["N", 0.3784, 0.2825, 0.7572], ["O", 0.6175, 0.9216, 0.758], ["Si", 0.4806, 0.1938, 0.6686], ["N", 0.5068, 0.0898, 0.7592], ["N", 0.3244, 0.3818, 0.7059], ["N", 0.6322, 0.2852, 0.9602], ["N", 0.8286, 0.1742, 0.9655], ["O", 0.4643, 0.2304, 0.7032], ["B", 0.9761, 0.758, 0.8087], ["Si", 0.9862, 0.133, 0.668], ["O", 0.3716, 0.9002, 0.9173], ["N", 0.3355, 0.704, 0.8591], ["N", 0.1496, 0.3213, 0.6538], ["N", 0.7875, 0.1083, 0.8602], ["Si", 0.1649, 0.8332, 0.7244], ["N", 0.1876, 0.6049, 0.8062], ["Si", 0.1801, 0.0121, 0.9471], ["Si", 0.9119, 0.8147, 0.6732], ["N", 0.6758, 0.0794, 0.917], ["O", 0.7622, 0.8148, 0.8544], ["Si", 0.6927, 0.6582, 0.8709], ["N", 0.751, 0.7246, 0.9108], ["Si", 0.8119, 0.2117, 0.893], ["N", 0.4846, 0.5185, 0.6555], ["N", 0.2872, 0.5794, 0.7454], ["N", 0.1252, 0.985, 0.9107], ["Si", 0.1685, 0.6115, 0.7681], ["N", 0.8262, 0.1846, 0.7652], ["Si", 0.0789, 0.0999, 0.8904], ["Si", 0.3801, 0.4125, 0.8915], ["Si", 0.7474, 0.3835, 0.7231], ["O", 0.0315, 0.1132, 0.7011], ["O", 0.648, 0.8205, 0.6504], ["N", 0.9745, 0.9775, 0.6522], ["N", 0.7628, 0.3989, 0.7619], ["Si", 0.5873, 0.8691, 0.7942], ["O", 0.0172, 0.1679, 0.8001], ["N", 0.2182, 0.0145, 0.7326], ["Si", 0.4043, 0.3056, 0.7964], ["O", 0.3238, 0.7005, 0.9617], ["N", 0.5656, 0.8228, 0.8983], ["N", 0.8396, 0.1556, 0.6562], ["O", 0.5744, 0.4505, 0.7951], ["Si", 0.8297, 0.9861, 0.8444], ["Si", 0.2026, 0.4114, 0.7281], ["N", 0.747, 0.7328, 0.6911], ["N", 0.9988, 0.4723, 0.9621], ["N", 0.9616, 0.8657, 0.7985], ["O", 0.8392, 0.6762, 0.9649], ["N", 0.9766, 0.486, 0.6543], ["N", 0.7424, 0.5369, 0.8617], ["N", 0.859, 0.5353, 0.7015], ["N", 0.9345, 0.9778, 0.752], ["N", 0.8988, 0.9898, 0.9053], ["Si", 0.3323, 0.3618, 0.6683], ["O", 0.5294, 0.002, 0.9666], ["N", 0.5114, 0.5619, 0.8701], ["N", 0.04, 0.5357, 0.8589], ["N", 0.3411, 0.2108, 0.6533], ["Si", 0.6507, 0.1474, 0.8513], ["N", 0.6616, 0.3139, 0.6561], ["O", 0.5008, 0.0168, 0.8663], ["O", 0.7438, 0.9543, 0.8113], ["Si", 0.9632, 0.1424, 0.7658], ["Si", 0.3527, 0.7198, 0.8209], ["Si", 0.9684, 0.5055, 0.9256], ["Si", 0.4752, 0.0613, 0.7988], ["N", 0.0039, 0.8298, 0.7068], ["N", 0.1731, 0.7604, 0.756], ["Si", 0.6654, 0.1439, 0.9517], ["Si", 0.4418, 0.6657, 0.8812], ["Si", 0.4491, 0.3521, 0.724], ["N", 0.3341, 0.1752, 0.9593], ["N", 0.8035, 0.6943, 0.7567], ["N", 0.1826, 0.8567, 0.9605], ["N", 0.4899, 0.7215, 0.7011], ["O", 0.2285, 0.2535, 0.8904], ["N", 0.2987, 0.3183, 0.8223], ["N", 0.5143, 0.0482, 0.659], ["N", 0.6309, 0.4739, 0.7287], ["N", 0.3509, 0.1154, 0.7979], ["O", 0.9309, 0.3967, 0.8124], ["Si", 0.353, 0.11, 0.7583], ["N", 0.5435, 0.4946, 0.9601], ["Si", 0.9444, 0.8468, 0.904], ["Si", 0.1851, 0.585, 0.8821], ["N", 0.8948, 0.6707, 0.6519], ["Si", 0.5164, 0.9527, 0.8983], ["B", 0.9022, 0.5551, 0.6701], ["O", 0.0395, 0.003, 0.9651], ["Si", 0.6923, 0.5114, 0.7681], ["N", 0.4503, 0.8981, 0.8074], ["B", 0.2477, 0.7558, 0.668], ["Si", 0.5829, 0.6934, 0.6763], ["Si", 0.1329, 0.1877, 0.8249], ["Si", 0.986, 0.3106, 0.9507], ["N", 0.7094, 0.2066, 0.7111], ["O", 0.6202, 0.1783, 0.8174], ["N", 0.2579, 0.7769, 0.6997], ["N", 0.6829, 0.8123, 0.9576], ["Si", 0.8837, 0.3589, 0.7781], ["N", 0.2965, 0.5183, 0.8985], ["O", 0.4888, 0.699, 0.8051], ["Si", 0.6949, 0.6564, 0.9478], ["N", 0.8228, 0.5076, 0.916], ["Si", 0.6897, 0.4153, 0.8917], ["Si", 0.1221, 0.4743, 0.6675], ["Si", 0.9301, 0.6142, 0.8595], ["B", 0.8962, 0.8427, 0.7705], ["Si", 0.4995, 0.3216, 0.945], ["N", 0.9729, 0.6445, 0.8215], ["O", 0.982, 0.7706, 0.8765], ["Si", 0.6998, 0.177, 0.6723], ["O", 0.1274, 0.3058, 0.9634], ["N", 0.9581, 0.331, 0.9136], ["Si", 0.794, 0.6519, 0.7184], ["N", 0.0247, 0.0781, 0.8526], ["N", 0.2679, 0.6367, 0.6545], ["N", 0.1354, 0.6456, 0.9137], ["O", 0.1012, 0.428, 0.7019], ["O", 0.0244, 0.4622, 0.7582], ["Si", 0.2532, 0.7711, 0.9388], ["Si", 0.7214, 0.8844, 0.9201], ["Si", 0.6598, 0.0915, 0.7473], ["N", 0.5085, 0.3601, 0.9066], ["O", 0.1065, 0.2695, 0.748], ["Si", 0.0524, 0.9996, 0.7242]]}, "definitions": "The barrier for holes is the channel's valence edge less the insulator's, and that for electrons is the insulator's conduction edge less the channel's. By our own rule, the glass's valence edge passes over one filled level for every 20 anions, which in oxides usually puts it 0.2 to 0.7 eV under the highest, and with nitrogen can put it further. Its conduction edge passes over up to as many empty levels that are spread over fewer than ten atoms.", "run_times": ["r²SCAN and HSE06 on the channel's crystal (8 atoms): 8 s on 16 vCPUs (Intel Xeon).", "melt, quench and vibrations of the glass with PET-MAD, 6 runs (127 atoms): 2,430 to 2,977 s each on 4 vCPUs (AMD EPYC).", "r²SCAN relaxation of the glass in the DFT code, 5 runs (127 atoms): 113 to 867 s each on 16 vCPUs (AMD EPYC, Intel Xeon).", "levels of the glass in the DFT code, once with HSE06 and twice with dielectric-dependent PBE0, 5 runs (127 atoms): 139 to 190 s each on 16 vCPUs (AMD EPYC).", "r²SCAN relaxation of the glass in the DFT code, with no result: 272 s on 16 vCPUs (AMD EPYC).", "melt and quench of the insulator on the channel with PET-MAD, 10 runs (299 atoms): 1,435 to 1,891 s each on 16 vCPUs (AMD EPYC, Intel Xeon).", "r²SCAN relaxation of the stack in the DFT code, 10 runs (395 atoms): 134 to 508 s each on 16 vCPUs (AMD EPYC, Intel Xeon)."]}